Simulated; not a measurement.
{"formula": "CoNiAs", "space_group": "Pnma", "property": "relaxed structure and formation energy", "method": {"name": "r²SCAN", "program": "dft", "known_error": "On compounds other than oxides and halides in our tests, it missed measured formation enthalpies by 0.06 eV per atom and volumes by 1.6% on average. Its competing phases and elements may have used any of our builds. Put on one zero, their energies agreed within 0.13 meV per atom in nine of ten, but about one magnetic run in fifty ended in another state."}, "notes": ["A learned potential took the relaxation's first steps, and DFT finished it. No distortion of lower symmetry was looked for, except any that an order of spins or orbitals brings, so the crystal may be unstable against one.", "The hull is built from a list of measured and predicted phases of these elements, in the same method. Most of those were relaxed by a learned potential and then loosely by DFT, which in a few left the potential's cell as it was.", "In our tests the cohesive energies of 22 transition metals missed by 0.4 eV per atom on average, and a compound carries its elements' errors in proportion.", "The states at the Fermi level are averaged over about 0.1 eV.", "r²SCAN puts the magnetic metals Cr, Fe and Co too low in energy beside many of their compounds, so one that has been made can seem unstable, most of all where that element is among its competing phases. In our tests, the formation energies of CoSb, Co₂P, Zr₂Co, HfCo₂, FeGe, FeSi and Cr₃Si lay about 0.1 to 0.2 eV per atom above measured ones, but those of Pt's alloys with Cr or Fe (CrPt₃, FePt, FePt₃ and Fe₃Pt) lay about as far below."], "values": {"formation_energy_eV_per_atom": -0.13, "energy_above_hull_meV_per_atom": 86, "cohesive_energy_eV_per_atom": 4.21, "band_gap_eV": 0.0, "states_at_fermi_level_per_eV_per_atom": 0.3, "unenhanced_sommerfeld_coefficient_mJ_per_K2_per_mol_of_atoms": 0.71, "density_g_per_cm3": 8.9, "volume_Å3_per_atom": 11.98, "magnetic_order": "none", "dimensions_of_bonding": 3, "is_polar": false, "nearest_neighbours_Å": {"Co–As": 2.21, "Ni–As": 2.37}, "neighbours": {"Co": "4 As (1 at 2.21, 2 at 2.27 and 1 at 2.32 Å), 2 Co at 2.57 Å and 6 Ni at 2.72 to 2.87 Å [CoAs₄ tetrahedron, angles 100 to 117°]", "Ni": "5 As (1 at 2.37, 2 at 2.51 and 2 at 2.59 Å), 6 Co at 2.72 to 2.87 Å and 2 Ni at 2.82 Å", "As": "4 Co (1 at 2.21, 2 at 2.27 and 1 at 2.32 Å) and 5 Ni (1 at 2.37, 2 at 2.51 and 2 at 2.59 Å)"}, "lowest_mixture_of_other_formulas": [{"formula": "Ni11As8", "space_group": "P4_12_12", "share_of_atoms": 0.576, "formation_energy_eV_per_atom": -0.309, "structure_is_from": "the Materials Project"}, {"formula": "Co", "share_of_atoms": 0.288}, {"formula": "CoAs2", "space_group": "P2_1/c", "share_of_atoms": 0.136, "formation_energy_eV_per_atom": -0.277, "structure_is_from": "the Materials Project"}], "energy_above_that_mixture_meV_per_atom": 86}, "structure": {"cell": {"a": 6.065, "b": 3.495, "c": 6.784}, "sites": [["Co", "4c", 0.1361, 0.25, 0.067], ["Ni", "4c", 0.036, 0.25, 0.6601], ["As", "4c", 0.2592, 0.25, 0.3738]], "relaxed_in": "r²SCAN", "before_relaxation": {"source": "a guess, made by putting other elements into another crystal's structure, and relaxing or resizing it with learned potentials", "space_group": "Pnma", "cell": {"a": 5.996, "b": 3.528, "c": 6.799}, "sites": [["Co", "4c", 0.1371, 0.25, 0.0659], ["Ni", "4c", 0.0412, 0.25, 0.6663], ["As", "4c", 0.2567, 0.25, 0.3753]]}}, "notes_on_the_results": {"notes": ["Through its 4 As, Co shares edges with 2 Co and 6 Ni, and corners with 8 Co (Co–As–Co 100 to 130°) and 8 Ni. Through its 5 As, Ni shares edges with 6 Co and 6 Ni, and corners with 8 Co and 8 Ni (Ni–As–Ni 137 to 139°).", "The formation energy is relative to ferromagnetic fcc Co (lower in r²SCAN than its usual form), ferromagnetic fcc Ni and black As (not its usual form).", "Another structure of this formula, one from OQMD in space group P4/nmm, lies 14 meV per atom below the crystal. That structure has a formation energy of −0.144 eV per atom and 12.2 Å³ per atom, and is listed with 6 atoms in its primitive cell. On its own mesh of k-points, that structure's gap is zero in r²SCAN.", "The relaxed crystal is itself among the listed phases, one built by analogy with a form of MnCoAs.", "No lower state came from starting with parallel or opposed spins."]}, "run_times": {"relaxation_and_ground_state": ["The learned potential PET-OMat, first guess at the structure, which DFT may not use (12 atoms): 8 s on 4 vCPUs (AMD EPYC).", "r²SCAN single point, 4 runs (12 atoms): from 18 s (60 k-points, spin-polarised) to 42 s (600 k-points) on 4 vCPUs (Intel Xeon), summing to 1.8 min.", "r²SCAN single point, 7 runs (spin-polarised, light settings): from 12 s (12 atoms, 320 k-points) to 85 s (24 atoms, 180 k-points) on 16 vCPUs (Intel Xeon), summing to 4.2 min.", "r²SCAN relaxation (12 atoms, 270 k-points, 8 steps): 21 s on 16 vCPUs (Intel Xeon).", "r²SCAN single point with band energies, 2 runs (12 atoms, 320 k-points): 24 s (bands at 270 k-points) and 26 s (bands at 844 k-points) on 16 vCPUs (Intel Xeon).", "r²SCAN single point with band energies, 2 runs (12 atoms, 320 k-points): 37 s (bands at 17 k-points) and 39 s (bands at 27 k-points) on 4 vCPUs (Intel Xeon).", "Together these used 98 vCPU-minutes."]}}